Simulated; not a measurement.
{"formula": "TlMnF3", "space_group": "Pm-3m", "property": "Bader charges", "method": {"name": "r²SCAN+U (U = 1.7 eV on Mn), with Bader's analysis of the density", "program": "our DFT code", "known_error": "In our tests on over 100 crystals, our DFT code's and VASP's mean charges of an element differed by 0.01 e in the median, and by about 0.3 e at most, in perchlorates, where our DFT code's match a calculation with all the electrons."}, "notes": ["A Bader charge is not an oxidation state: in a salt it's usually smaller, and in an alloy it also counts how the atoms share the space.", "Our own script averages the atoms' charges, and gives any maximum of the density on a bond between two like atoms of a non-metal or metalloid to those atoms.", "The values leave out spin–orbit coupling.", "The remaining notes are on the crystal's structure and ground state.", "In our tests on five chlorides and bromides, the gap in r²SCAN with a U was up to 1.5 eV too narrow. We have tested no fluoride, whose gap may be several eV too narrow.", "With spin–orbit coupling a gap in r²SCAN+U is usually too narrow, so it needn't be nearer the real one than the gap without.", "r²SCAN+U can choose the wrong magnetic order, or give one to a crystal that really has none."], "structure": {"cell": {"a": 4.242}, "sites": [["Tl", "1a", 0, 0, 0], ["Mn", "1b", 0.5, 0.5, 0.5], ["F", "3c", 0, 0.5, 0.5]], "relaxed_in": "r²SCAN+U (U = 1.7 eV on Mn)", "starting_structure": "a calculated one from the Materials Project"}, "values": {"mean_charges_e": {"Tl": 0.88, "Mn": 1.65, "F": -0.84}, "mean_basin_volumes_Å3": {"Tl": 25.8, "Mn": 9.6, "F": 13.6}}, "ground_state": {"method": "r²SCAN+U", "program": "our DFT code", "energy_above_hull_meV_per_atom": 0, "magnetic_order": "antiferromagnetic"}, "run_times": {"this_property": ["Our DFT code, r²SCAN+U single point with Bader charges (10 atoms, 6×6×6 k-mesh, spin-polarised): 11 s on 4 vCPUs (Intel Xeon)."]}}